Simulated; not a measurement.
{"formula": "Cs2TlF6", "space_group": "Fm-3m", "property": "Bader charges", "method": {"name": "r²SCAN, with Bader's analysis of the density", "program": "our DFT code", "known_error": "In our tests on over 100 crystals, our DFT code's and VASP's mean charges of an element differed by 0.01 e in the median, and by about 0.3 e at most, in perchlorates, where our DFT code's match a calculation with all the electrons."}, "notes": ["A Bader charge is not an oxidation state: in a salt it's usually smaller, and in an alloy it also counts how the atoms share the space.", "Our own script averages the atoms' charges, and gives any maximum of the density on a bond between two like atoms of a non-metal or metalloid to those atoms.", "Electrons between the atoms, as in an electride, count as an atom's unless the density has a maximum there.", "The values leave out spin–orbit coupling.", "The remaining notes are on the crystal's structure and ground state.", "Without a U, r²SCAN can turn an insulating oxide or halide with moments into a metal.", "r²SCAN can give a metal moments that are too large, or that the real one lacks, and can choose the wrong order."], "caution": "The crystal's structure or ground state is in some doubt; see the notes after the results.", "values": {"mean_charges_e": {"Cs": 0.94, "Tl": 1.97, "F": -0.64}, "mean_basin_volumes_Å3": {"Cs": 35.3, "Tl": 13.7, "F": 17.4}}, "structure": {"cell": {"a": 9.179}, "sites": [["Cs", "8c", 0.25, 0.25, 0.25], ["Tl", "4a", 0, 0, 0], ["F", "24e", 0.23, 0, 0]], "relaxed_in": "r²SCAN", "starting_structure": "a calculated one from the Alexandria database"}, "ground_state": {"method": "r²SCAN", "program": "our DFT code", "energy_above_hull_meV_per_atom": 73, "magnetic_order": "ferromagnetic", "kind_of_order_is_decided_in_this_method": false}, "notes_on_the_results": {"notes": ["The basins leave out 3% of the cell, where the density is under 0.001 electrons per bohr³.", "The remaining notes are on the crystal's structure and ground state.", "The magnetic order is undecided, since the lowest states are too close to rank with confidence."]}, "run_times": {"this_property": ["Our DFT code, r²SCAN single point with Bader charges (9 atoms, 8×8×8 k-mesh, spin-polarised): 48 s on 4 vCPUs (Intel Xeon)."]}}